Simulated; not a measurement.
{"formula": "Ag6ClF7", "space_group": "R3", "property": "Bader charges", "method": {"name": "r²SCAN, with Bader's analysis of the density", "program": "our DFT code", "known_error": "In our tests on over 100 crystals, our DFT code's and VASP's mean charges of an element differed by 0.01 e in the median, and by about 0.3 e at most, in perchlorates, where our DFT code's match a calculation with all the electrons."}, "notes": ["Sites are numbered by element in the order of the structure's list, and are given only where an element's atoms differ by 0.05 e or more.", "A Bader charge is not an oxidation state: in a salt it's usually smaller, and in an alloy it also counts how the atoms share the space.", "Our own script averages the atoms' charges, and gives any maximum of the density on a bond between two like atoms of a non-metal or metalloid to those atoms.", "The remaining notes are on the crystal's structure and ground state.", "r²SCAN puts Cu's and Ag's filled d levels too high, so such a compound's gap is typically 1 to 2 eV too narrow, and can close."], "caution": "The crystal's structure or ground state is in some doubt; see the notes after the results.", "values": {"mean_charges_e": {"Ag": 0.9, "Cl": -0.42, "F": -0.71}, "charges_of_unlike_sites_e": {"Ag1": 0.96, "Ag2": 0.85}, "mean_basin_volumes_Å3": {"Ag": 17.5, "Cl": 18.7, "F": 13.2}}, "structure": {"cell": {"a": 6.919, "c": 15.675}, "sites": [["Ag", "9b", 0.0039, 0.3151, 0], ["Ag", "9b", 0.0238, 0.6865, 0.1512], ["Cl", "3a", 0, 0, 0.4019], ["F", "3a", 0, 0, 0.0493], ["F", "9b", 0.029, 0.384, 0.5101], ["F", "9b", 0.0813, 0.6792, 0.3061]], "relaxed_in": "r²SCAN", "starting_structure": "a calculated one from the Alexandria database"}, "ground_state": {"method": "r²SCAN", "program": "our DFT code", "energy_above_hull_meV_per_atom": 40, "magnetic_order": "none"}, "notes_on_the_results": {"notes": ["The remaining notes are on the crystal's structure and ground state.", "Started from a learned potential's guess instead, DFT relaxes the crystal into another form, with space group R3 and 16.21 Å³ per atom, which is 9 meV per atom lower, and which the energy above the hull doesn't count."]}, "run_times": {"this_property": ["Our DFT code, r²SCAN single point with Bader charges (14 atoms, 6×6×6 k-mesh): 50 s on 4 vCPUs (Intel Xeon)."]}}